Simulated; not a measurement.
{"formula": "CrSiS3", "space_group": "R-3", "property": "relaxed structure and formation energy", "method": {"name": "r²SCAN+rVV10", "program": "dft", "known_error": "On layered crystals in our tests, it missed measured formation enthalpies by 0.08 eV per atom and volumes by 1.9% on average. Its competing phases and elements may have used one too. Put on one zero, their energies agreed within 0.13 meV per atom in nine of ten, but about one magnetic run in fifty ended in another state."}, "notes": ["A learned potential took the relaxation's first steps, and DFT finished it. No distortion of lower symmetry was looked for, except any that an order of spins or orbitals brings, so the crystal may be unstable against one.", "The hull is built from a list of measured and predicted phases of these elements, in the same method. Most of those were relaxed by a learned potential and then loosely by DFT, which in a few left the potential's cell as it was.", "In our tests the cohesive energies of 22 transition metals missed by 0.4 eV per atom on average, and a compound carries its elements' errors in proportion.", "Our list of phases has no other structure of this formula, so none was compared.", "Without a U, the gap in r²SCAN+rVV10 of a compound with moments on an open d shell can be several times too narrow.", "r²SCAN+rVV10 can choose the wrong magnetic order, or give one to a crystal that really has none."], "structure": {"cell": {"a": 5.894, "c": 18.845}, "sites": [["Cr", "6c", 0, 0, 0.1663], ["Si", "6c", 0, 0, 0.4414], ["S", "18f", 0.0014, 0.356, 0.4179]], "relaxed_in": "r²SCAN+rVV10", "before_relaxation": {"source": "a guess, made by putting other elements into another crystal's structure, and relaxing or resizing it with learned potentials", "space_group": "R-3", "cell": {"a": 5.929, "c": 20.283}, "sites": [["Cr", "6c", 0, 0, 0.1666], ["Si", "6c", 0, 0, 0.4456], ["S", "18f", 0.0003, 0.3535, 0.424]]}}, "values": {"formation_energy_eV_per_atom": -0.843, "energy_above_hull_meV_per_atom": 25, "cohesive_energy_eV_per_atom": 4.4, "band_gap_eV": 1.74, "gap_is_direct": false, "least_direct_gap_eV": 1.75, "density_g_per_cm3": 3.1, "volume_Å3_per_atom": 18.9, "magnetic_order": "antiferromagnetic", "kind_of_order_is_decided_in_this_method": true, "net_moment_μB_per_formula_unit": 0.0, "dimensions_of_bonding": 2, "is_polar": false, "nearest_neighbours_Å": {"Si–S": 2.14, "Cr–S": 2.45}, "neighbours": {"Cr": "6 S at 2.45 Å [CrS₆ octahedron, angles 84 to 99°]", "Si": "3 S at 2.14 Å and 1 Si at 2.21 Å [SiS₃, with angles of 116°]", "S": "1 Si at 2.14 Å and 2 Cr at 2.45 Å"}, "shortest_distances_of_other_pairs_Å": {"Cr–Cr": 3.4, "Cr–Si": 3.58}, "lowest_mixture_of_other_formulas": [{"formula": "Cr2S3", "space_group": "R-3", "share_of_atoms": 0.5, "formation_energy_eV_per_atom": -1.059, "structure_is_from": "the Materials Project"}, {"formula": "SiS2", "space_group": "P2_1/c", "share_of_atoms": 0.45, "formation_energy_eV_per_atom": -0.753, "structure_is_from": "the Materials Project"}, {"formula": "Si", "share_of_atoms": 0.05}], "energy_above_that_mixture_meV_per_atom": 25}, "notes_on_the_results": {"notes": ["Through its 6 S, Cr shares edges with 3 Cr, and corners with 6 Si. Through its 3 S, Si shares corners with 6 Cr.", "The strongest bonds, judged by their lengths, form layers, and the shortest contact between those is S–S at 3.71 Å.", "The formation energy is relative to antiferromagnetic bcc Cr, diamond Si and orthorhombic S₈.", "The SiS₂ in the mixture lies 7 meV per atom below a measured form, which is in space group Ibam (COD 1010272).", "The band gap is indirect, from a point near k = (0.29, 0.25, 1.27) to a point near k = (0.17, 0.21, 1.37). At their nearest, the two edges' k-points lie 0.18 Å⁻¹ apart. The least direct gap lies at a point near k = (0.2, 0.2, 1.3). Here k is in the reciprocal axes of the conventional cell."]}, "run_times": {"relaxation_and_ground_state": ["The learned potential PET-OMat, first guess at the structure, which DFT may not use (10 atoms): 11 s on 4 vCPUs (AMD EPYC).", "r²SCAN+rVV10 single point, 4 runs (10 atoms, 4×4×4 k-mesh): from 7 s (light settings) to 12 s (spin-polarised, light settings) on 4 vCPUs (AMD EPYC), summing to 35 s.", "r²SCAN+rVV10 single point, 13 runs (spin-polarised, light settings): from 6 s (20 atoms, 32 k-points) to 17 s (20 atoms, 128 k-points) on 16 vCPUs (AMD EPYC), summing to 2.1 min.", "r²SCAN+rVV10 relaxation, 7 runs (10 atoms, spin-polarised): from 6 s to 15 s (both of those: 200 k-points, 2 steps) on 16 vCPUs (AMD EPYC), summing to 78 s.", "r²SCAN+rVV10 single point with band energies, 3 runs (10 atoms, 200 k-points, spin-polarised): from 15 s (bands at 59 k-points) to 25 s (bands at 70 k-points) on 16 vCPUs (AMD EPYC), summing to 56 s.", "Together these used 73 vCPU-minutes."]}}